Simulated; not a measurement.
{"formula": "Ba4ScNb3O12", "space_group": "Im-3m", "property": "plasma frequency and Fermi velocity", "method": {"name": "r²SCAN", "program": "The DFT code and BoltzTraP2 26.3.1", "known_error": "In our tests on 28 metals, its plasma frequencies missed the measured ones by 13% in the median and were mostly too high, most of all in the magnets Fe and FeSn, at 1.7 and 2.6 times the measured."}, "notes": ["BoltzTraP2 interpolated the bands from 35 irreducible k-points. The sums over the Fermi surface are at 300 K, without spin–orbit coupling. The plasma frequency is Drude's, unscreened. All electrons are taken to have one mean free path λ, which isn't calculated. Correlations that make electrons heavier are left out.", "These are the figures of the magnetic order that is given, and can change much with that order.", "The remaining notes are on the crystal's structure and ground state.", "Without a U, r²SCAN can turn an insulating oxide or halide with moments into a metal.", "r²SCAN can give a metal moments that are too large, or that the real one lacks, and can choose the wrong order."], "caution": "The crystal's structure or ground state is in some doubt; see the notes after the results.", "structure": {"cell": {"a": 8.22}, "sites": [["Ba", "8c", 0.25, 0.25, 0.25], ["Sc", "2a", 0, 0, 0], ["Nb", "6b", 0, 0.5, 0.5], ["O", "12d", 0.25, 0, 0.5], ["O", "12e", 0.2571, 0, 0]], "relaxed_in": "r²SCAN", "starting_structure": "a calculated one from the Alexandria database"}, "values": {"plasma_frequency_eV": 3.05, "rms_fermi_velocity_1e5_m_per_s": 4.31, "resistivity_times_mean_free_path_1e-16_ohm_m2": 23.0, "spin_polarisation_of_current_percent": 15}, "ground_state": {"method": "r²SCAN", "program": "dft", "energy_above_hull_meV_per_atom": 12, "magnetic_order": "ferromagnetic", "kind_of_order_is_decided_in_this_method": false}, "notes_on_the_results": {"notes": ["The mean plasma frequency is 2.30 eV for the majority spin and 1.99 eV for the minority spin, which add in squares. In these sums the two spins have 0.15 and 0.12 states per eV and atom, with root-mean-square velocities of 4.37 and 4.23 × 10⁵ m/s. With one relaxation time, the current's spin polarisation is 15%, in favour of the majority spin.", "The remaining notes are on the crystal's structure and ground state.", "The magnetic order is undecided, since the lowest states are too close to rank with confidence.", "The ground state's Fermi level lies about 0.7 eV above a gap of about 2.8 eV, with 2 electrons between them for every 20 atoms."]}, "run_times": {"this_property": ["r²SCAN single point with band energies, 3 runs (20 atoms, 7×7×7 k-mesh, spin-polarised): from 14 s (bands at 35 k-points) to 56 s (bands at 320 k-points) on 16 vCPUs (AMD EPYC), summing to 85 s.", "BoltzTraP2, band interpolation and Boltzmann transport, 2 runs (20 atoms, 6 bands): 3 s (20 irreducible k-points) and 4 s (35 irreducible k-points) on 4 vCPUs (AMD EPYC).", "Together these used 23 vCPU-minutes."]}}